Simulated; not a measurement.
{"fragment": "RhCp", "formula": "RhC5H5", "abbreviations": {"Cp": "cyclopentadienyl, C5H5"}, "face": "Rh(211)", "about": "Part of a network of reactions for the thermal atomic layer deposition of Rh on itself. The slab was cut from the crystal at rev-vdW-DF2's lattice (a = 3.811 Å), and is 8.4 Å thick, with its lowest 50% of atoms held. It has (111) terraces three atoms wide, between (100) steps. In rev-vdW-DF2's tests of this slab with Cl, CO and an adatom, a finer k-mesh than the energies' moved an energy of adsorption by up to 0.02 eV (1.3%), a wider cell (where the site was the same) by 0.006 eV (0.4%), and more held layers by 0.03 eV (1.7%), where the percentages are of those energies' mean size. The clean slab has no moment in rev-vdW-DF2, but r²SCAN+rVV10 has a magnetic state that is 2 meV an atom lower, which isn't used.", "method": "Plane-wave PAW DFT. rev-vdW-DF2 made the structures and vibrations, from starts that learned potentials proposed, and r²SCAN+rVV10, optB88-vdW and RPBE are single points on those structures. optB88-vdW is close kin to rev-vdW-DF2, so their agreement shows little, and RPBE has no dispersion, so it binds large fragments too weakly. A star marks what is adsorbed. Each fragment is alone in its cell on a clean face, where a film that grows is crowded and rough. Energies are electronic, with no zero-point energy unless they say so. The slab is Rh72, with its lowest 36 atoms held, in a cell of 1.07 nm² by 25 Å, with a dipole correction. Its k-mesh is 2×2 shifted for structures and 3×3 for energies, which are extrapolated from a Gaussian smearing of 0.2 eV. Each energy had a search for lower electronic states. rev-vdW-DF2's also tested for a magnet, and the other methods have spin only where it found one. Free molecules and solids were relaxed in rev-vdW-DF2 too, in cells and meshes of their own, and each method has one cutoff for them and the slab. Atoms count as bonded within 1.22 times the sum of their covalent radii plus 0.1 Å, and hollows of different stacking aren't told apart. Wavenumbers are with the slab held still, so by the reduced mass the stretch of a bond to one of its atoms is too low, by up to about half where that atom is much the lighter.", "search": "The learned potential PET-MAD relaxed 112 starts, which were made by docking it at random sites. It then tried 96 changes to the lowest. Another learned potential relaxed 144 more starts. DFT relaxed 5 of the proposed structures.", "known_errors": ["Against 9 binding energies of H, O and small molecules on Ru, Rh and Ir, derived from measurements, the mean absolute error was 0.33 eV (29% of the mean size) in rev-vdW-DF2, 0.49 (43%) in r²SCAN+rVV10, 0.33 (29%) in optB88-vdW and 0.29 (25%) in RPBE. In rev-vdW-DF2, all of them were too strong. RPBE's error is mostly that of NH₃ and two alkanes, which it binds too weakly or not at all. In rev-vdW-DF2, 7 differences between them of over 0.2 eV (0.61 on average) were 25% off, and 100% had the right sign. So rev-vdW-DF2 missed our pass mark (0.2 eV and 25%, with differences under 50% off and 85% right in sign). Trends between faces are barely tested. No measured case had a halogen, a precursor or a large ligand, or was on Mo or a compound.", "In all 26 whole reactions that were checked against tabulated enthalpies (of metal halides, carbonyls and RuO₄), all four methods put the way from the gaseous precursor to the film too far uphill, by a mean 1.6 to 1.9 eV a molecule (47% to 57% of the mean size). Their spread doesn't show this error, and how it's shared among the steps is unknown.", "A random 75 early fragments were searched again, about three times as hard and from another seed. In rev-vdW-DF2 that found a state over 0.1 eV lower (3% of a mean formation energy) in 6 of them, by at most 0.8 eV. The larger ones among them had had about 50 to 65 starts on PET-MAD, where later ones have 112."], "first_starts_that_became_something_else_on_PET-MAD": {"Rh(cyclo[CCHCHCHCH])* + H*": 1}, "formation_energy_eV": {"reaction": "Rh(solid) + 5 CH4(g) → Rh(Cp)* + 7.5 H2(g)", "rev-vdW-DF2": 3.76, "r²SCAN+rVV10": 4.19, "optB88-vdW": 3.82, "RPBE": 5.44, "range": "1.68 eV, 39% of their mean size (0.43 eV without RPBE)", "signs": "agree"}, "in_rev-vdW-DF2": {"bonded": "Rh to 5 Rh; C to 1 Rh (×4)", "bonds_to_the_slab_Å": {"Rh1–Rh(s)": [2.54, 2.54, 2.61, 2.68, 2.68], "C4–Rh(s)": [2.24], "C6–Rh(s)": [2.19], "C8–Rh(s)": [2.19], "C10–Rh(s)": [2.23]}, "own_bonds_Å": {"Rh1–C2": 2.1, "C2–C4": 1.47, "C4–C6": 1.44, "C6–C8": 1.48, "C2–C10": 1.47, "C8–C10": 1.44}, "bader_charge_e": -0.05, "bader_charges_e": {"Rh1": 0.11, "C2": -0.11, "C4": -0.09, "C6": -0.09, "C8": -0.09, "C10": -0.09}, "work_function_eV": {"clean": 5.15, "with_it": 4.36}, "d_band_centre_of_the_bonded_atoms_when_clean_eV": -1.76, "largest_move_of_a_slab_atom_Å": 0.15, "wavenumbers_cm-1": "91 99 128 143 146 174 311 332 375 573 590 732 760 768 768 777 860 873 926 940 984 1020 1035 1224 1264 1287 1337 1362 3022 3088 3097 3109 3113", "poses_and_their_eV_above_it_on_the_structures_mesh": [["Rh to 5 Rh; C to 1 Rh (×4)", 0.0], ["Rh to 5 Rh; C to 1 Rh (×3)", 0.06], ["Rh to 5 Rh", 0.34]], "structure_Å": "Rh1 0.00 0.00 0.72; C2 -0.65 -0.80 2.54; H3 -0.12 -0.14 3.25; C4 -0.28 -2.20 2.35; H5 0.65 -2.63 2.73; C6 -1.45 -2.95 2.00; H7 -1.57 -4.02 2.15; C8 -2.60 -2.02 2.00; H9 -3.62 -2.35 2.15; C10 -2.11 -0.71 2.35; H11 -2.72 0.10 2.73; Rh(s) -1.04 0.90 -1.42; Rh(s) 1.09 -0.84 -1.42; Rh(s) 1.40 1.71 -0.68; Rh(s) -2.47 -0.85 0.15; Rh(s) -0.34 -2.59 0.15"}, "notes_on_the_results": {"doubts": ["It has a ring that lies on the slab, and holds its Rh by only one carbon, so it's well on the way to splitting."]}, "run_times": ["a search for a fragment's poses with the learned potential PET-MAD (83 atoms): 584 s on 16 vCPUs (AMD EPYC).", "relaxations with a learned potential, and not DFT (83 atoms): 21 s on one shared H100.", "rev-vdW-DF2 relaxation of a slab, 6 runs (72 to 83 atoms): 34 to 770 s each on 16 vCPUs (AMD EPYC, Intel Xeon).", "rev-vdW-DF2 single point on a slab, with a search for lower electronic states, 4 runs (72 to 83 atoms): 25 to 887 s each on 16 vCPUs (AMD EPYC, Intel Xeon).", "r²SCAN+rVV10 single point on a slab, with a search for lower electronic states, 2 runs (72 to 83 atoms): 122 to 230 s each on 16 vCPUs (AMD EPYC, Intel Xeon).", "optB88-vdW single point on a slab, with a search for lower electronic states, 2 runs (72 to 83 atoms): 38 to 164 s each on 16 vCPUs (AMD EPYC, Intel Xeon).", "RPBE single point on a slab, with a search for lower electronic states, 2 runs (72 to 83 atoms): 29 to 103 s each on 16 vCPUs (AMD EPYC, Intel Xeon).", "rev-vdW-DF2 force constants of an adsorbate by finite differences in the DFT code, 2 runs (83 atoms): 786 to 821 s each on 16 vCPUs (AMD EPYC, Intel Xeon)."]}